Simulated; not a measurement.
{"formula": "TlAg2AlF6", "space_group": "R-3", "property": "relaxed structure and formation energy", "method": {"name": "r²SCAN", "program": "our DFT code", "known_error": "On oxides and halides in our tests, it missed measured formation enthalpies by 0.07 eV per atom and volumes by 1% on average. Its competing phases and elements may have used any of our builds. Put on one zero, their energies agreed within 0.13 meV per atom in nine of ten, but about one magnetic run in fifty ended in another state."}, "notes": ["A learned potential took the relaxation's first steps, and DFT finished it. No distortion of lower symmetry was looked for, except any that an order of spins or orbitals brings, so the crystal may be unstable against one.", "The values with spin–orbit coupling rest on a further run, with no atom moved. All the others leave it out. In our tests on six compounds, our DFT code and VASP differed by 0.01 eV per atom on average in the coupling's effect on the formation energy.", "The hull is built from a list of measured and predicted phases of these elements, in the same method. Most of those were relaxed by a learned potential and then loosely by DFT, which in a few left the potential's cell as it was.", "In our tests the cohesive energies of 22 transition metals missed by 0.4 eV per atom on average, and a compound carries its elements' errors in proportion.", "Without spin–orbit coupling, which lowers free atoms of Tl, Pb, Bi and Po, the cohesive energy is too high.", "The formation energy is relative to hcp Tl, fcc Ag, fcc Al and F₂ molecules.", "Our list of phases has no other structure of this formula, so none was compared.", "r²SCAN puts Cu's and Ag's filled d levels too high, so such a compound's gap is typically 1 to 2 eV too narrow, and can close.", "With spin–orbit coupling a gap in r²SCAN is usually too narrow, so it needn't be nearer the real one than the gap without."], "structure": {"cell": {"a": 6.129, "c": 13.572}, "sites": [["Tl", "3a", 0, 0, 0], ["Ag", "6c", 0, 0, 0.2551], ["Al", "3b", 0, 0, 0.5], ["F", "18f", 0.0113, 0.247, 0.423]], "relaxed_in": "r²SCAN", "before_relaxation": {"source": "a calculated one from the Alexandria database", "space_group": "R-3", "cell": {"a": 6.21, "c": 14.116}, "sites": [["Tl", "3a", 0, 0, 0], ["Ag", "6c", 0, 0, 0.2628], ["Al", "3b", 0, 0, 0.5], ["F", "18f", 0.0113, 0.2471, 0.4248]]}}, "values": {"formation_energy_eV_per_atom": -2.409, "energy_above_hull_meV_per_atom": 27, "cohesive_energy_eV_per_atom": 4.08, "band_gap_eV": 3.21, "gap_is_direct": true, "least_direct_gap_eV": 3.21, "density_g_per_cm3": 6.33, "volume_Å3_per_atom": 14.72, "magnetic_order": "none", "formation_energy_with_spin_orbit_eV_per_atom": -2.387, "band_gap_with_spin_orbit_eV": 3.04, "least_direct_gap_with_spin_orbit_eV": 3.04, "dimensions_of_bonding": 3, "is_polar": false, "nearest_neighbours_Å": {"Al–F": 1.81, "Ag–F": 2.34, "Tl–F": 2.71}, "neighbours": {"Tl": "6 F at 2.71 Å and 2 Ag at 3.46 Å [TlF₆ octahedron, angles 79 to 101°]", "Ag": "6 F (3 at 2.34 and 3 at 2.72 Å), 1 Al at 3.32 Å and 1 Tl at 3.46 Å", "Al": "6 F at 1.81 Å [AlF₆ octahedron]", "F": "1 Al at 1.81 Å, 2 Ag at 2.34 and 2.72 Å and 1 Tl at 2.71 Å"}, "lowest_mixture_of_other_formulas": [{"formula": "Tl2AgAlF6", "space_group": "Fm-3m", "share_of_atoms": 0.48, "formation_energy_eV_per_atom": -2.602, "structure_is_from": "Alexandria"}, {"formula": "Ag2AlF5", "space_group": "Immm", "share_of_atoms": 0.416, "formation_energy_eV_per_atom": -2.545, "structure_is_from": "Alexandria"}, {"formula": "Ag5F4", "space_group": "C2/m", "share_of_atoms": 0.072, "formation_energy_eV_per_atom": -1.064, "structure_is_from": "our own calculations"}, {"formula": "TlAg2F5", "space_group": "Pnma", "share_of_atoms": 0.032, "formation_energy_eV_per_atom": -1.617, "structure_is_from": "Alexandria"}], "energy_above_that_mixture_meV_per_atom": 27}, "notes_on_the_results": {"notes": ["Through its 6 F, Tl shares edges with 6 Ag, and corners with 6 Al. Through its 6 F, Ag shares a face with 1 Al, edges with 3 Tl and 3 Ag, and corners with 3 Al. Through its 6 F, Al shares faces with 2 Ag, and corners with 6 Tl and 6 Ag.", "No moments survive from a start with parallel spins.", "The band gap is direct, at the zone-boundary point k = (0, 0, 1.5). Here k is in the reciprocal axes of the conventional cell."]}, "run_times": {"relaxation_and_ground_state": ["The learned potential PET-MAD, first guess at the structure, which DFT may not use (10 atoms): 11 s on 4 vCPUs (AMD EPYC).", "Our DFT code, r²SCAN single point, 2 runs (10 atoms): 12 s (50 k-points) and 16 s (4×4×4 k-mesh, spin-polarised) on 4 vCPUs (Intel Xeon).", "Our DFT code, r²SCAN relaxation (10 atoms, 4×4×4 k-mesh, 8 steps): 34 s on 4 vCPUs (Intel Xeon).", "Our DFT code, r²SCAN relaxation (10 atoms, 7×7×7 k-mesh, 2 steps): 13 s on 16 vCPUs (Intel Xeon).", "Our DFT code, r²SCAN single point with band energies, 3 runs (10 atoms, 4×4×4 k-mesh): from 6 s (bands at 15 k-points) to 32 s (bands at 82 k-points) on 4 vCPUs (Intel Xeon), summing to 48 s.", "Our DFT code, r²SCAN+SOC single point with band energies (10 atoms, 50 k-points, bands at 10 k-points): 13 s on 4 vCPUs (Intel Xeon).", "Our DFT code, r²SCAN+SOC single point with band energies (10 atoms, 50 k-points, with a search for the band edges over many further k-points): 6 s on 16 vCPUs (Intel Xeon).", "Together these used 14 vCPU-minutes."]}}